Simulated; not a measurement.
{"material": "amorphous Al₀.₉Ho₀.₁O₁.₅ on Si", "family": "amorphous insulators on silicon, germanium and other cubic channels", "design": {"channel": "Si", "host": "Al", "guest": "Ho", "share": 0.1, "nitrogen": 0}, "what": "one cell of amorphous Al₀.₉Ho₀.₁O₁.₅", "formula": "Al43Ho5O72", "method": "Quenched from the melt with the learned potential PET-MAD, which also gave the vibrations, and relaxed with its cell in r²SCAN (our DFT code). The gap with vibrations is from one snapshot, so its difference from the gap at rest is noisy. A gap is at Γ. It passes over one filled level for every 20 anions, and up to as many empty ones that are spread over fewer than ten atoms. Our DFT code is version 0.2.0, and VASP is version 6.6.1, in our patched build r10. PET-MAD gives forces in two ways, as the gradient of its energy and by a quicker direct prediction, which needn't agree with it. This cell was quenched with the gradient, and the glasses in the method's own check against measurements with the direct forces. The optical permittivity is from r²SCAN in VASP.", "check_against_measurements": {"summary": "This method failed its check, against internal photoemission from one group on 12 channels and photoemission from seven groups on silicon. Between channels, a change in the insulator's conduction edge over the channel's valence edge was 0.68 eV off (root mean square), where 0.5 was allowed and predicting no change gives 0.70. A change of insulator was 0.69 eV off for electrons, against 0.64, and 0.87 for holes, against 0.92. Without silica, both were about twice as far off as predicting no change. Against internal photoemission, the conduction edges of insulators other than silica lay 0.5 eV too low on silicon, on average, and 0.5 eV too high on germanium. Barriers for holes were 0.7 eV too high on average, and Al₂O₃'s and HfO₂'s on silicon 0.9 to 2.3 eV too high. Nine of the alloy channels weren't compared, SiGe among them. The channel's gap, which the barrier for electrons subtracts, is unchecked, as are the density, the permittivity and the bonds.", "properties": {}}, "known_limit": "Where our DFT code holds a lanthanide's 4f shell in the core, it uses pslibrary's PAW files with an added f projector. That projector was set by agreement with VASP, so a repeat in VASP isn't wholly independent.", "caveats": ["The learned potential treated Ho as Y. DFT has Ho with its 4f shell in the core, so the edges leave out any 4f levels.", "By our own rule, a cell is partly crystallised if its cations' strongest Bragg peak is over half a perfect crystal's. Glassy ones have 0.15 to 0.4 of it, and some lie between.", "The hybrid's gaps of these glasses can miss those of real films by about 2 eV either way. Silica's is 9.9 eV against a measured 8.9 (Afanas'ev and Stesmans, 2000)."], "quench_ps": 13.8, "partly_crystallised": false, "density_g_cm3": 3.697, "optical_permittivity_zz": 2.824, "gap_ev": {"r2scan": 4.264, "hse06": 5.326, "dielectric_dependent_pbe0": 7.095, "dielectric_dependent_pbe0_with_vibrations": 6.814}, "cations": {"Al": {"anions_around": 4.419, "median_bond_angstrom": 1.8}, "Ho": {"anions_around": 6.0, "median_bond_angstrom": 2.264}}, "largest_force_left_ev_angstrom": 0.034, "structure_from_learned_potential": {"lattice_angstrom": [[11.21, 0.0, 0.0], [0.0, 11.21, 0.0], [0.0, 0.0, 11.21]], "sites_fractional": [["O", 0.9352, 0.1296, 0.3241], ["O", 0.0809, 0.8927, 0.1857], ["O", 0.8453, 0.4595, 0.5017], ["O", 0.6056, 0.555, 0.9279], ["Al", 0.6716, 0.8962, 0.3152], ["O", 0.6283, 0.9551, 0.6713], ["Al", 0.8609, 0.7688, 0.6562], ["O", 0.6247, 0.7486, 0.281], ["Al", 0.1797, 0.35, 0.0482], ["O", 0.0606, 0.5654, 0.1024], ["O", 0.5627, 0.122, 0.9267], ["O", 0.2718, 0.0424, 0.7992], ["Al", 0.767, 0.0084, 0.7417], ["O", 0.7093, 0.722, 0.5827], ["Al", 0.8408, 0.1876, 0.4352], ["O", 0.3213, 0.7049, 0.7968], ["Al", 0.1801, 0.6268, 0.4341], ["Al", 0.7189, 0.6627, 0.1907], ["Al", 0.5776, 0.2041, 0.7875], ["Al", 0.2326, 0.6251, 0.8963], ["Al", 0.3722, 0.6464, 0.6431], ["O", 0.5976, 0.9862, 0.2071], ["Al", 0.1891, 0.108, 0.6872], ["Al", 0.3409, 0.8075, 0.0694], ["O", 0.3375, 0.9292, 0.9779], ["Al", 0.5129, 0.486, 0.4351], ["Al", 0.934, 0.7755, 0.356], ["O", 0.2142, 0.6271, 0.5914], ["Al", 0.0924, 0.847, 0.0351], ["O", 0.3134, 0.3536, 0.6221], ["O", 0.2376, 0.0313, 0.3388], ["Al", 0.6576, 0.4316, 0.0302], ["O", 0.5144, 0.3598, 0.0518], ["O", 0.338, 0.868, 0.2132], ["O", 0.9195, 0.2417, 0.5523], ["O", 0.5172, 0.1566, 0.6522], ["Al", 0.9287, 0.3815, 0.6139], ["Al", 0.5779, 0.4835, 0.7887], ["O", 0.4366, 0.5131, 0.7321], ["O", 0.5176, 0.3375, 0.4832], ["O", 0.2674, 0.4649, 0.9122], ["O", 0.4192, 0.2754, 0.8372], ["Al", 0.0694, 0.6239, 0.6743], ["Al", 0.1851, 0.3832, 0.5348], ["O", 0.4496, 0.6957, 0.0858], ["O", 0.4604, 0.5016, 0.2866], ["O", 0.9072, 0.4372, 0.2632], ["O", 0.7435, 0.2894, 0.3352], ["O", 0.5049, 0.2483, 0.2553], ["O", 0.4541, 0.786, 0.6336], ["O", 0.93, 0.1727, 0.8991], ["Al", 0.1828, 0.353, 0.291], ["Al", 0.5952, 0.2303, 0.3844], ["O", 0.1712, 0.262, 0.4223], ["O", 0.0871, 0.3054, 0.1778], ["O", 0.1194, 0.2394, 0.7282], ["O", 0.709, 0.7453, 0.0503], ["O", 0.7338, 0.1615, 0.761], ["O", 0.8959, 0.056, 0.1103], ["Ho", 0.401, 0.8899, 0.7934], ["Al", 0.4135, 0.2302, 0.5568], ["Al", 0.0616, 0.2522, 0.8683], ["Ho", 0.435, 0.6994, 0.3031], ["O", 0.9474, 0.8273, 0.992], ["Al", 0.1796, 0.1065, 0.4596], ["O", 0.8641, 0.677, 0.2429], ["Al", 0.9812, 0.5705, 0.2334], ["O", 0.6375, 0.3452, 0.8325], ["O", 0.2078, 0.7369, 0.0146], ["O", 0.2903, 0.3719, 0.1702], ["O", 0.875, 0.9382, 0.6571], ["O", 0.0466, 0.8974, 0.3927], ["O", 0.6909, 0.526, 0.6954], ["O", 0.9047, 0.6043, 0.6593], ["Ho", 0.4152, 0.0637, 0.2477], ["O", 0.0438, 0.3808, 0.9583], ["Al", 0.5966, 0.8216, 0.5851], ["Al", 0.457, 0.2267, 0.9834], ["Al", 0.7484, 0.5734, 0.5551], ["Al", 0.0104, 0.5314, 0.9604], ["O", 0.8297, 0.8982, 0.2971], ["O", 0.4341, 0.6033, 0.4961], ["O", 0.6638, 0.5318, 0.4202], ["Al", 0.568, 0.6986, 0.9823], ["Al", 0.9502, 0.9905, 0.2479], ["O", 0.7925, 0.7308, 0.799], ["Al", 0.8002, 0.2768, 0.8549], ["O", 0.5892, 0.9096, 0.4525], ["Al", 0.3365, 0.395, 0.7803], ["O", 0.0991, 0.9911, 0.9651], ["O", 0.6866, 0.5137, 0.1617], ["O", 0.0704, 0.4549, 0.6124], ["Al", 0.7817, 0.4409, 0.3566], ["Al", 0.1915, 0.8812, 0.3057], ["O", 0.2548, 0.7477, 0.373], ["Al", 0.2479, 0.0646, 0.9589], ["O", 0.7955, 0.9709, 0.8946], ["O", 0.8628, 0.577, 0.9403], ["Ho", 0.9001, 0.2603, 0.1592], ["O", 0.6998, 0.1254, 0.4676], ["O", 0.8971, 0.7842, 0.5017], ["Ho", 0.6435, 0.9687, 0.0151], ["O", 0.5497, 0.8339, 0.9075], ["Al", 0.9359, 0.0179, 0.9622], ["O", 0.7764, 0.3269, 0.0103], ["O", 0.4783, 0.1216, 0.4372], ["O", 0.0865, 0.6022, 0.8372], ["Al", 0.4466, 0.3789, 0.193], ["O", 0.8749, 0.3933, 0.7688], ["Al", 0.8328, 0.7386, 0.9465], ["Al", 0.8213, 0.5576, 0.785], ["O", 0.2914, 0.1304, 0.5694], ["O", 0.1848, 0.2146, 0.9624], ["O", 0.2038, 0.4734, 0.3956], ["Al", 0.5833, 0.0514, 0.5424], ["O", 0.0415, 0.7826, 0.6663], ["O", 0.0986, 0.031, 0.5766], ["O", 0.363, 0.1362, 0.0686], ["O", 0.0432, 0.6469, 0.3586], ["Al", 0.007, 0.8995, 0.5596]]}, "structure_after_r2scan": {"lattice_angstrom": [[11.258, 0.151, -0.127], [0.151, 11.165, -0.129], [-0.127, -0.129, 11.213]], "sites_fractional": [["O", 0.9318, 0.1273, 0.3271], ["O", 0.0817, 0.8947, 0.185], ["O", 0.8445, 0.4478, 0.5079], ["O", 0.605, 0.5562, 0.9298], ["Al", 0.6683, 0.896, 0.3129], ["O", 0.6361, 0.9567, 0.668], ["Al", 0.8639, 0.7713, 0.6567], ["O", 0.621, 0.7479, 0.2801], ["Al", 0.1674, 0.3245, 0.063], ["O", 0.0575, 0.5714, 0.1158], ["O", 0.5608, 0.1207, 0.9226], ["O", 0.2719, 0.0409, 0.7985], ["Al", 0.7693, 0.0098, 0.747], ["O", 0.7118, 0.7188, 0.5831], ["Al", 0.8363, 0.1825, 0.4369], ["O", 0.3216, 0.715, 0.7876], ["Al", 0.1821, 0.6302, 0.4344], ["Al", 0.7165, 0.6599, 0.1915], ["Al", 0.5778, 0.2069, 0.7873], ["Al", 0.2361, 0.6341, 0.8834], ["Al", 0.3773, 0.6495, 0.6386], ["O", 0.5912, 0.9859, 0.2054], ["Al", 0.1912, 0.1108, 0.6866], ["Al", 0.3403, 0.807, 0.0692], ["O", 0.3397, 0.9266, 0.9779], ["Al", 0.5122, 0.4868, 0.4314], ["Al", 0.9276, 0.7793, 0.3612], ["O", 0.2189, 0.6155, 0.5909], ["Al", 0.0906, 0.8452, 0.0354], ["O", 0.3172, 0.3561, 0.6177], ["O", 0.2353, 0.0323, 0.3387], ["Al", 0.6512, 0.4279, 0.0289], ["O", 0.509, 0.358, 0.051], ["O", 0.3357, 0.8664, 0.2146], ["O", 0.9151, 0.2289, 0.5582], ["O", 0.5218, 0.1612, 0.6474], ["Al", 0.9349, 0.3691, 0.6178], ["Al", 0.5861, 0.4885, 0.7871], ["O", 0.4491, 0.5172, 0.7195], ["O", 0.5141, 0.3382, 0.4781], ["O", 0.2817, 0.4834, 0.8882], ["O", 0.4223, 0.2781, 0.8316], ["Al", 0.0706, 0.6185, 0.6703], ["Al", 0.1884, 0.392, 0.5336], ["O", 0.4528, 0.6978, 0.0854], ["O", 0.457, 0.5012, 0.2821], ["O", 0.9077, 0.435, 0.2718], ["O", 0.7408, 0.2864, 0.3334], ["O", 0.5002, 0.2441, 0.2509], ["O", 0.4601, 0.7878, 0.6333], ["O", 0.9326, 0.1769, 0.8998], ["Al", 0.1763, 0.3495, 0.2949], ["Al", 0.5911, 0.2279, 0.3805], ["O", 0.1672, 0.2645, 0.4266], ["O", 0.0791, 0.2906, 0.1856], ["O", 0.1142, 0.2409, 0.7252], ["O", 0.7106, 0.7439, 0.0528], ["O", 0.7337, 0.1632, 0.7633], ["O", 0.8985, 0.0598, 0.1114], ["Ho", 0.4033, 0.8906, 0.7931], ["Al", 0.4129, 0.2304, 0.5527], ["Al", 0.058, 0.2597, 0.864], ["Ho", 0.4343, 0.7001, 0.3008], ["O", 0.9459, 0.8244, 0.9971], ["Al", 0.1783, 0.1079, 0.4609], ["O", 0.8574, 0.6736, 0.2543], ["Al", 0.9776, 0.5693, 0.244], ["O", 0.6394, 0.3484, 0.8356], ["O", 0.2092, 0.7367, 0.0112], ["O", 0.281, 0.3639, 0.1734], ["O", 0.8872, 0.9404, 0.6762], ["O", 0.0428, 0.8974, 0.3912], ["O", 0.7007, 0.5247, 0.6999], ["O", 0.9061, 0.606, 0.6558], ["Ho", 0.4097, 0.0624, 0.2441], ["O", 0.0585, 0.3882, 0.9613], ["Al", 0.5996, 0.8217, 0.5831], ["Al", 0.4516, 0.2253, 0.9781], ["Al", 0.7511, 0.5685, 0.5595], ["Al", 0.0217, 0.5399, 0.9676], ["O", 0.8254, 0.8998, 0.2895], ["O", 0.4328, 0.6084, 0.489], ["O", 0.663, 0.5283, 0.4234], ["Al", 0.5689, 0.7013, 0.9842], ["Al", 0.9495, 0.9879, 0.2479], ["O", 0.7997, 0.7327, 0.8002], ["Al", 0.8012, 0.278, 0.8573], ["O", 0.5889, 0.9086, 0.451], ["Al", 0.3484, 0.4045, 0.7712], ["O", 0.0975, 0.9857, 0.9632], ["O", 0.6851, 0.5115, 0.1606], ["O", 0.0691, 0.4525, 0.6122], ["Al", 0.7815, 0.4368, 0.3611], ["Al", 0.1894, 0.882, 0.3067], ["O", 0.2536, 0.7483, 0.3731], ["Al", 0.2444, 0.0581, 0.9563], ["O", 0.7937, 0.9769, 0.9011], ["O", 0.8706, 0.5766, 0.9413], ["Ho", 0.8898, 0.2561, 0.1695], ["O", 0.6965, 0.1228, 0.4621], ["O", 0.8835, 0.8084, 0.5029], ["Ho", 0.6428, 0.9711, 0.0154], ["O", 0.5523, 0.8348, 0.9075], ["Al", 0.9366, 0.0238, 0.9626], ["O", 0.7743, 0.3225, 0.0145], ["O", 0.4754, 0.1213, 0.4329], ["O", 0.0855, 0.6083, 0.8367], ["Al", 0.4393, 0.3756, 0.1904], ["O", 0.8844, 0.389, 0.7727], ["Al", 0.833, 0.737, 0.9503], ["Al", 0.8328, 0.559, 0.7853], ["O", 0.2923, 0.1318, 0.5706], ["O", 0.177, 0.2056, 0.9601], ["O", 0.2017, 0.4744, 0.3933], ["Al", 0.5846, 0.0518, 0.5398], ["O", 0.0468, 0.776, 0.6515], ["O", 0.1028, 0.03, 0.5756], ["O", 0.3612, 0.1374, 0.064], ["O", 0.0381, 0.6494, 0.371], ["Al", 0.0063, 0.9039, 0.5622]]}, "run_times": ["r²SCAN and HSE06 on the channel's crystal in our DFT code (8 atoms): 26 s on 16 vCPUs (Intel Xeon).", "melt and quench of the insulator on the channel with PET-MAD, 10 runs (234 atoms): 1,118 to 1,549 s each on 16 vCPUs (AMD EPYC).", "r²SCAN relaxation of the stack in our DFT code, 10 runs (234 atoms): 147 to 346 s each on 16 vCPUs (Intel Xeon).", "melt, quench and vibrations of the glass with PET-MAD, on its energy's gradient, 6 runs (120 atoms): 3,634 to 5,535 s each on 4 vCPUs (AMD EPYC).", "r²SCAN relaxation of the glass in our DFT code, 6 runs (120 atoms): 123 to 240 s each on 16 vCPUs (AMD EPYC).", "levels of the glass in our DFT code, once with HSE06 and twice with dielectric-dependent PBE0, 6 runs (120 atoms): 169 to 251 s each on 16 vCPUs (AMD EPYC, Intel Xeon)."]}